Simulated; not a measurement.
{"formula": "Bi2Ti4O11", "space_group": "C2/c", "property": "phonon spectrum", "method": {"name": "harmonic phonons by finite displacements in r²SCAN", "program": "The DFT code for the forces and phonopy 4.13 for the interpolation, with our own scripts for the force constants and sums", "known_error": "In our tests of r²SCAN on insulators without moments, the highest optical frequency at Γ, without any longitudinal shift, was typically 1.3% from the measured one (91 crystals) and the entropy at 298 K 1.2% (62), with nine in ten within about 6 and 4%, but one soft polar mode was 30% too low."}, "notes": ["The force constants are from frozen waves at 6 distinct wavevectors, on a superlattice that is at least 7 Å across.", "The LO–TO splitting is from Born charges and ε∞ found by perturbation theory with r²SCAN.", "The optical frequencies at Γ are without the shift of the longitudinal modes.", "The sums over the modes are given whether or not the crystal survives to each temperature, and leave out anharmonicity and thermal expansion.", "An instability between the calculated wavevectors could be missed, as could a weak one to a uniform strain.", "The Debye temperature is that of a Debye spectrum with the same mean frequency, and can lie far from the usual one, which rests on the sound waves.", "Wavevectors q are in the reciprocal axes of the conventional cell.", "The vibrations are calculated without spin–orbit coupling, which can shift them with such heavy atoms."], "caution": "Some of these results are doubtful; see the notes after them.", "structure": {"cell": {"a": 14.673, "b": 3.805, "c": 15, "beta": 93.01}, "sites": [["Bi", "8f", 0.1788, 0.1717, 0.3197], ["Ti", "8f", 0.0522, 0.2508, 0.6403], ["Ti", "8f", 0.1464, 0.26, 0.0171], ["O", "4e", 0, 0.7718, 0.25], ["O", "8f", 0.054, 0.2496, 0.9254], ["O", "8f", 0.0786, 0.2519, 0.1285], ["O", "8f", 0.1376, 0.2469, 0.5345], ["O", "8f", 0.1839, 0.259, 0.7228], ["O", "8f", 0.2308, 0.2335, 0.9171]], "relaxed_in": "r²SCAN", "starting_structure": "a measured one from the Crystallography Open Database"}, "values": {"has_imaginary_modes": false, "highest_frequency_cm-1": 957, "optical_frequencies_at_gamma_cm-1": [45, 50, 61, 64, 65, 68, 75, 80, 81, 92, 99, 105, 114, 117, 125, 128, 136, 148, 150, 160, 160, 165, 167, 172, 180, 185, 196, 200, 208, 223, 228, 228, 237, 238, 239, 240, 241, 246, 248, 256, 256, 261, 268, 269, 279, 286, 290, 304, 309, 315, 327, 331, 336, 340, 354, 358, 363, 366, 372, 397, 403, 407, 408, 409, 417, 421, 434, 441, 441, 441, 452, 456, 459, 464, 465, 472, 480, 488, 493, 494, 497, 505, 514, 536, 537, 575, 596, 598, 600, 601, 606, 608, 661, 692, 765, 787, 851, 876, 891], "highest_longitudinal_frequency_at_gamma_cm-1": 957, "frequencies_at_zone_boundary_cm-1": {"q = (0, 0, 1/2)": [32, 32, 36, 36, 56, 56, 69, 69, 71, 71, 80, 80, 92, 92, 113, 113, 124, 124, 132, 132, 149, 149, 152, 152, 163, 163, 176, 176, 200, 200, 210, 210, 227, 227, 233, 233, 239, 239, 247, 247, 253, 253, 255, 255, 261, 261, 281, 281, 296, 296, 311, 311, 324, 324, 340, 340, 348, 348, 358, 358, 370, 370, 400, 400, 410, 410, 420, 420, 432, 432, 445, 445, 450, 450, 462, 462, 465, 465, 481, 481, 494, 494, 498, 498, 521, 521, 558, 558, 596, 596, 601, 601, 607, 607, 655, 655, 773, 773, 833, 833, 888, 888], "q = (1, 0, 0)": [38, 43, 48, 50, 53, 63, 74, 75, 75, 79, 80, 92, 99, 101, 104, 118, 133, 144, 145, 152, 155, 158, 162, 163, 170, 174, 176, 181, 185, 191, 202, 204, 213, 225, 227, 230, 235, 241, 246, 248, 250, 250, 254, 258, 266, 272, 276, 276, 279, 293, 302, 303, 306, 316, 332, 338, 342, 354, 386, 388, 388, 390, 395, 400, 411, 417, 418, 420, 422, 426, 434, 437, 439, 448, 448, 464, 468, 472, 479, 481, 488, 492, 493, 503, 508, 512, 570, 576, 593, 594, 597, 603, 604, 609, 643, 668, 696, 748, 781, 852, 862, 951], "q = (1, 0, 1/2)": [40, 40, 49, 49, 57, 57, 75, 75, 77, 77, 91, 91, 104, 104, 107, 107, 138, 138, 145, 145, 153, 153, 155, 155, 172, 172, 179, 179, 201, 201, 209, 209, 218, 218, 230, 230, 239, 239, 242, 242, 248, 248, 253, 253, 260, 260, 283, 283, 289, 289, 304, 304, 315, 315, 325, 325, 356, 356, 377, 377, 392, 392, 404, 404, 410, 410, 419, 419, 424, 424, 436, 436, 443, 443, 454, 454, 474, 474, 481, 481, 493, 493, 499, 499, 510, 510, 566, 566, 594, 594, 603, 603, 606, 606, 644, 644, 739, 739, 800, 800, 918, 918], "q = (1/2, 1/2, 0)": [56, 61, 63, 63, 68, 68, 71, 74, 98, 102, 110, 115, 120, 121, 128, 132, 141, 146, 146, 149, 161, 163, 166, 168, 173, 174, 198, 201, 202, 209, 216, 229, 238, 258, 259, 264, 265, 273, 283, 284, 305, 305, 311, 322, 323, 326, 332, 344, 344, 347, 356, 356, 365, 367, 375, 375, 382, 386, 388, 388, 396, 400, 408, 411, 422, 424, 429, 434, 436, 437, 461, 463, 468, 471, 476, 478, 483, 485, 487, 488, 502, 507, 519, 527, 549, 556, 562, 566, 577, 578, 586, 590, 594, 596, 765, 776, 799, 806, 843, 846, 867, 869], "q = (1/2, 1/2, 1/2)": [57, 59, 64, 65, 68, 68, 70, 74, 96, 101, 114, 116, 121, 121, 128, 134, 135, 144, 148, 151, 154, 164, 166, 170, 171, 179, 195, 197, 205, 212, 224, 226, 240, 250, 253, 266, 270, 277, 280, 292, 302, 306, 315, 319, 324, 326, 333, 336, 342, 348, 355, 361, 362, 369, 373, 380, 382, 384, 385, 391, 396, 402, 405, 410, 420, 426, 428, 434, 438, 445, 461, 463, 468, 469, 472, 475, 481, 486, 490, 495, 496, 510, 518, 525, 551, 560, 560, 564, 577, 578, 587, 588, 595, 595, 768, 773, 798, 808, 840, 849, 866, 870]}, "dispersion_cm-1": {"(ζ, 0, 0)": {"ζ = 0": [0, 0, 0, 45, 50, 61, 64, 65, 68, 75, 80, 81, 92, 99, 105, 114, 117, "…", 765, 787, 851, 876, 954], "ζ = 1/2*": [30, 33, 46, 50, 53, 58, 65, 68, 76, 77, 82, 84, 99, 99, 105, "…", 754, 784, 850, 869, 953], "ζ = 1": [38, 43, 48, 50, 53, 63, 74, 75, 75, 79, 80, 92, 99, 101, 104, 118, "…", 748, 781, 852, 862, 951]}, "(0, ζ, 0)": {"ζ = 0": [0, 0, 0, 45, 50, 61, 65, 68, 72, 75, 80, 81, 92, 99, 105, 114, 117, "…", 765, 787, 851, 876, 891], "ζ = 1/2*": [54, 62, 63, 64, 64, 68, 73, 73, 97, 98, 109, 118, 120, 125, 127, 128, "…", 808, 839, 850, 864, 871], "ζ = 1": [38, 43, 48, 50, 53, 63, 74, 75, 75, 79, 80, 92, 99, 101, 103, "…", 748, 781, 852, 862, 951]}, "(0, 0, ζ)": {"ζ = 0": [0, 0, 0, 45, 50, 64, 65, 68, 75, 76, 81, 85, 92, 99, 105, 114, 117, "…", 787, 815, 851, 876, 895], "ζ = 1/4*": [18, 20, 29, 45, 46, 64, 65, 67, 74, 75, 79, 84, 88, 99, 109, "…", 782, 821, 845, 880, 893], "ζ = 1/2": [32, 32, 36, 36, 56, 56, 69, 69, 71, 71, 80, 80, 92, 92, 113, 113, 124, 124, 132, 132, 149, 149, 152, 152, 163, 163, 176, 176, 200, 200, "…", 607, 607, 655, 655, 773, 773, 833, 833, 888, 888]}}, "density_of_states": {"bin_width_cm-1": 50, "percent_of_modes": [3, 8, 9, 8, 8, 9, 8, 9, 9, 9, 4, 7, 1, 1, 1, 2, 2, 2, 0, 0]}, "mean_frequency_cm-1": 350, "mean_frequency_by_element_cm-1": {"Bi": 97, "Ti": 308, "O": 411}, "debye_temperature_of_the_mean_frequency_K": 671, "widest_gap_cm-1": 29, "branch_groups": [{"branches": 94, "range_cm-1": [0, 610], "kinetic_energy_percent": {"O": 62, "Ti": 25, "Bi": 13}}, {"branches": 8, "range_cm-1": [639, 957], "kinetic_energy_percent": {"O": 92}}], "zero_point_energy_meV_per_atom": 65.0, "vibrational_free_energy_meV_per_atom": {"50 K": 65, "100 K": 63, "200 K": 53, "298 K": 35, "600 K": -55, "1000 K": -230}, "vibrational_entropy_J_per_K_mol_atoms": {"50 K": 1.9, "100 K": 5.7, "200 K": 13.7, "298 K": 20.6, "600 K": 35.7, "1000 K": 47.8}, "isochoric_heat_capacity_J_per_K_mol_atoms": {"50 K": 3.3, "100 K": 8.0, "200 K": 15.4, "298 K": 19.2, "600 K": 23.2, "1000 K": 24.3}, "isochoric_specific_heat_at_298_K_J_per_g_K": 0.417, "mean_on_site_force_constant_N_per_m": {"Bi": 190, "Ti": 338, "O": 195}, "rms_displacement_along_one_axis_at_298_K_Å": null, "rms_displacement_along_one_axis_at_0_K_Å": null, "rms_displacement_by_axis_at_298_K_Å": null}, "ground_state": {"method": "r²SCAN", "program": "dft", "energy_above_hull_meV_per_atom": 0, "magnetic_order": "none"}, "notes_on_the_results": {"notes": ["No mode is imaginary at the wavevectors that were calculated. Between them the interpolation dips to 13i cm⁻¹ in a few modes, which is probably its own error. Calculated directly at q = (1/8, 1/8, 0), where it gave 7i, the lowest mode is 33 cm⁻¹.", "The zone's boundary is listed only where a wave doubles the cell. The softest mode there has 72% of its kinetic energy on Bi, 14% on Ti and 14% on O. Bi moves furthest.", "The displacements are unsettled and may be far off, and the sums at 50 to 200 K are less sure than the rest, since they rest on the longest waves, which the interpolation makes too soft.", "The dispersion's lines are in the reciprocal axes of the conventional cell, and run from Γ up to the wave that doubles the primitive cell. A point with * is interpolated, which is least sure for the lowest branches, and can make a real mode imaginary. At ζ = 0 the longitudinal modes have their shift for that direction. On a superlattice under 10 Å across, a low mode with * can be off by half or more, as one was in our test of HfVGe. Here the interpolation may well make the lowest modes too soft. Only the lowest and the highest modes are listed, and … stands for the rest.", "The remaining notes are on the crystal's structure and ground state.", "Without spin–orbit coupling, a wide gap in r²SCAN of an oxide of Bi is typically within about 10% of the measured edge of absorption."]}, "run_times": {"this_property": ["r²SCAN single point, 286 runs: from 20 s (34 atoms, 48 k-points) to 19 min (272 atoms, 6 k-points) on 16 vCPUs, summing to 13 h.", "r²SCAN DFPT permittivity and Born charges with their ground state (34 atoms, 48 k-points, further k-points of its own for the field's response): 85 s on 16 vCPUs (AMD EPYC).", "phonopy, phonon spectrum and thermal properties from given force constants (34 atoms): 17 s on 4 vCPUs (AMD EPYC).", "phonopy, phonon density of states from given force constants (34 atoms): 9 s on 4 vCPUs (AMD EPYC).", "phonopy, phonon dispersion from given force constants (34 atoms): 2 s on 4 vCPUs (AMD EPYC).", "Together these used 211 vCPU-hours."]}}